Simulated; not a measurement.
{"formula": "Sc5Se5S2", "space_group": "C2/m", "property": "optical response and colour of a metal", "method": {"name": "r²SCAN", "program": "dft", "known_error": "In our tests on 21 metals, its reflectance near 633 nm missed the measured one by 4 percentage points in the median, but by 19 to 28 in copper, TiN and AuAl₂, and in an earlier test by 38 in VN."}, "notes": ["The spectrum is that of independent particles, without local fields or spin–orbit coupling. The free electrons' damping isn't calculated, but taken as 0.1 eV. The transitions between bands are smeared by 0.1 eV, and their lifetimes, which would smooth peaks and dips, are left out.", "A reflectance is a flat surface's at normal incidence, and the colour is that of its mirror reflection in daylight. They and ε are means over polarisations. The film is free-standing and has that mean ε, and the sunlight is AM1.5G. The sphere is far smaller than the wavelength, and a value for a range is a mean over photon energy.", "The lowest plasmon is taken as the first energy at which ε₁ rises through zero with an ε₂ under 2, or under 5 if that zero is sharp. The strongest peak of energy loss can lie far higher. Over 8 eV ε₁ often grazes zero, so the plasmon can be many eV wide, and another zero could have counted. Its energy hasn't been tested against measurement."], "values": {"unscreened_plasma_energy_of_free_electrons_eV": 1.9, "least_unscreened_plasma_energy_over_polarisations_eV": 0.95, "polarisation_of_plasmon_and_onset": "in the direction in which the crystal conducts best", "lowest_plasmon_eV": 18.87, "interband_onset_eV": null, "reflectance_percent": {"450 nm": 38, "550 nm": 29, "633 nm": 25, "650 nm": 25}, "permittivity_at_633_nm": {"ε1": 9.1, "ε2": 0.79}, "interband_ε2": {"0.5 eV": 7.1, "0.75 eV": 6.5, "1 eV": 5.1, "1.25 eV": 2.6, "1.5 eV": 1.3, "2 eV": 0.79, "3 eV": 10, "5 eV": 8.9}, "colour_CIELAB": {"L*": 61, "a*": -1, "b*": -11, "C*": 11}, "sunlight_absorbed_by_an_opaque_piece_percent": 72, "daylight_through_a_10_nm_film_percent": 68, "width_of_hyperbolic_range_eV": 0.09, "absorption_of_a_small_sphere_in_water_um2_per_um3": {"400 to 700 nm": 3.9, "700 to 1350 nm": 4.5}, "mean_interband_ε2_from_800_to_2500_nm": 4.4}, "structure": {"cell": {"a": 12.494, "b": 3.724, "c": 11.385, "beta": 104.89}, "sites": [["Sc", "2a", 0, 0, 0], ["Sc", "4i", 0.1099, 0, 0.4147], ["Sc", "4i", 0.3104, 0, 0.1885], ["Se", "2d", 0, 0.5, 0.5], ["Se", "4i", 0.2559, 0, 0.6455], ["Se", "4i", 0.3401, 0, 0.9484], ["S", "4i", 0.0388, 0, 0.7888]], "relaxed_in": "r²SCAN", "starting_structure": "a calculated one from the Alexandria database"}, "ground_state": {"method": "r²SCAN", "program": "dft", "energy_above_hull_meV_per_atom": 74, "magnetic_order": "none"}, "notes_on_the_results": {"notes": ["The free electrons' plasma energy is 1.90 eV (2.8 along b, 1.4 at 11° from a and 1.0 at 25° from c). The plasmon is given for light polarised in the direction in which the crystal conducts best. That polarisation's ε₁ first rises through zero at 0.85 eV, but with an ε₂ of 4.9 that is too damped to count as a plasmon. With such a loss a zero counts only if its width is under a fifth of its energy, and this one's width is 0.49 eV. The lowest zero that is sharp, or has little loss, is the plasmon at 18.87 eV.", "Up to 8 eV, the mean ε₂ of the transitions between bands has a local peak of 11 at 4.4 eV. For light polarised in the direction in which the crystal conducts best, the ε₂ of the transitions between bands is already over 1 at 0.3 eV, the lowest energy that is looked at, so no onset is given. But it falls under 1 higher up. Counting only energies below 5 eV, it stays there longest from 1.66 eV, and that stretch ends at 1.99 eV. A clear window, in which it stays under 1 just above the plasmon, is looked for only where the plasmon lies under 5 eV.", "At 633 nm, depending on the polarisation, the reflectance runs from 24 to 27%, a contrast of 3 points.", "Between 0.5 and 5 eV, a small sphere of it in water absorbs with its most prominent peak at 0.72 eV, where its cross-section for each volume is 8.1 μm² per μm³ and ε is −3.2 + 5.1i for the polarisation that absorbs most. By 5 eV that cross-section has risen further, to 50. The sphere's plasmon needs ε₁ near −3.5 and a small ε₂.", "From 0.49 eV to 0.58 eV the crystal is hyperbolic: ε₁ is negative for one polarisation and positive for another, and in both larger in size than ε₂. The loss matters least at 0.52 eV, where ε is −17 + 7.0i along b and 11 + 9.8i at 7° from a. Its lower end is set by the positive ε₁, and just beyond it ε is 9.9 + 10i perpendicular to the bc plane. Its upper end is set by the positive ε₁, and just beyond it ε is 12 + 12i along a."]}, "run_times": {"this_property": ["r²SCAN single point with independent-particle optics (12 atoms, 240 k-points, 98 empty bands): 12 min on 16 vCPUs (AMD EPYC)."]}}